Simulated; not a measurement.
{"formula": "AgCuF3", "space_group": "P6_3/mmc", "property": "orbital make-up of the electronic states", "method": {"name": "r²SCAN+U (U = 3 eV on Cu), with Löwdin's projections of the states", "program": "our DFT code", "known_error": "In our tests on eleven compounds of Cr to Ni, VASP's U, which acts on other orbitals than our DFT code's, gave the d states 1 to 9 points more of the valence edge, in one made the lowest empty state another band's, and moved the d states' centre up by up to 0.4 eV and the anion's p down by up to 0.6 in the five where those were compared, while another choice of orbitals often changes a share by 10 to 60% of itself."}, "notes": ["Our DFT code projects the states on free atoms' orbitals, made orthogonal by Löwdin's method, and our own script averages over energy, so counts and shares are approximate.", "A shell's centre is the mean energy of the middle 80% of its filled states, over all its element's atoms, and its marks are the means around their 10% and 90% points. Its count includes its share of the bonds, so a formally empty shell has one too.", "What a shell has below the lowest energy that is counted, as in the 2s bands of N, O and F, is left out, so its count can be short.", "Energies are from the valence-band top, and states are counted down to −12 eV. A shell may have gaps between its marks, so its centre is a mean and needn't be a level. Weight in a distant band can pull a mark far out, and the centre too.", "The U lowers the filled states of the shell that it acts on and raises the empty ones, so these figures depend on its size.", "The shares of the highest filled and the lowest empty state are means over any states that are degenerate with them. Those within 0.3 eV can differ, since a flatter band nearby can outweigh that state.", "The rest of the states lies in shells that aren't named, such as most elements' outer s, or in no orbital, as between the atoms. Most metals' empty p shells aren't projected on, so their neighbours' counts and shares take in part of that weight.", "The remaining notes are on the crystal's structure and ground state.", "In our tests on five chlorides and bromides, the gap in r²SCAN with a U was up to 1.5 eV too narrow. We have tested no fluoride, whose gap may be several eV too narrow.", "r²SCAN+U can choose the wrong magnetic order, or give one to a crystal that really has none.", "Where Cu is beyond divalent, the gap and the moments can be false: r²SCAN with a U gave both to LaCuO₃, whose films are paramagnetic metals (Wang et al., arXiv:2504.07369, 2025)."], "caution": "The crystal's structure or ground state is in some doubt; see the notes after the results.", "values": {"filled_shells": {"Ag 4d": {"electrons_per_atom": 9.9, "centre_eV": -0.76, "lower_mark_eV": -2.4, "upper_mark_eV": -0.1}, "Cu 3d": {"electrons_per_atom": 9.1, "centre_eV": -4.16, "lower_mark_eV": -6.4, "upper_mark_eV": -2.4}, "F 2p": {"electrons_per_atom": 5.7, "centre_eV": -4.34, "lower_mark_eV": -6.1, "upper_mark_eV": -2.2}}, "shares_within_0.3_eV_of_the_valence_band_top_percent": {"Ag 4d": 80, "F 2p": 18, "Cu 3d": 1, "the rest": 1}, "shares_within_0.3_eV_of_the_conduction_band_bottom_percent": {"Cu 3d": 72, "F 2p": 16, "Ag 4d": 2, "the rest": 10}, "shares_of_the_highest_filled_state_percent": {"Ag 4d": 78, "F 2p": 21, "Cu 3d": 1}, "shares_of_the_lowest_empty_state_percent": {"Cu 3d": 67, "F 2p": 13, "Ag 4d": 1, "the rest": 20}}, "structure": {"cell": {"a": 3.566, "c": 12.681}, "sites": [["Ag", "2a", 0, 0, 0], ["Cu", "2c", "1/3", "2/3", 0.25], ["F", "2b", 0, 0, 0.25], ["F", "4f", "1/3", "2/3", 0.104]], "relaxed_in": "r²SCAN+U (U = 3 eV on Cu)", "starting_structure": "a calculated one from the Alexandria database"}, "ground_state": {"method": "r²SCAN+U", "program": "our DFT code", "energy_above_hull_meV_per_atom": 53, "magnetic_order": "antiferromagnetic"}, "notes_on_the_results": {"notes": ["The remaining notes are on the crystal's structure and ground state.", "Another structure of this formula, one from the Materials Project in space group P-1, lies 53 meV per atom below the crystal.", "The electrons with a U may settle in several states, and this is the lowest that a search found in this cell."]}, "run_times": {"this_property": ["Our DFT code, r²SCAN+U single point with density of states (20 atoms, 84 k-points, 720-point k-mesh for the density of states, spin-polarised): 1.9 min on 16 vCPUs (Intel Xeon)."]}}